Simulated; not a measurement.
{"formula": "LiGaSe2", "space_group": "Pna2_1", "property": "the band gap in LAK, TASK, mTASK or HLE17, semilocal stand-ins for a hybrid", "method": {"name": "a meta-GGA made for gaps, starting from the crystal as relaxed in r²SCAN", "program": "VASP 6.6.1", "settings": {"functional": "LAK"}, "run_in": "LAK", "in_general": "Each meta-GGA is self-consistent on the ground state's structure and magnetic order, without spin–orbit coupling. Against measured gaps, our mean signed errors for s–p semiconductors and for insulators over 4.5 eV were: TASK +0.1 and −0.5 eV, mTASK +0.4 and +0.5, LAK −0.2 and −2.4, HLE17 −0.3 and −1.7, and r²SCAN −0.6 and −2.5. All were low for oxides with empty d shells, and TASK averaged −0.7 in oxides and fluorides. VASP gives the levels, and our own scripts find the band edges. Any check in GPAW calls Libxc through a wrapper of our own for LAK and HLE17, and makes some of its PAW files afresh."}, "values": {"band_gap_in_LAK_in_eV": 3.07, "excess_of_the_least_direct_gap_over_the_band_gap_in_LAK_in_eV": 0}, "structure": {"cell": {"a": 6.878, "b": 8.278, "c": 6.591}, "sites": [["Li", "4a", 0.0875, 0.1218, 0], ["Ga", "4a", 0.0729, 0.626, 0.0032], ["Se", "4a", 0.0662, 0.6184, 0.3704], ["Se", "4a", 0.0937, 0.1346, 0.3871]], "relaxed_in": "r²SCAN", "starting_structure": "a measured one from the Crystallography Open Database"}, "notes_on_the_results": {"notes": ["Band gap in LAK, by VASP, on the structure that r²SCAN gave: 3.07 eV, direct, at Γ.", "Band gap in r²SCAN itself, by our DFT code in the ground state: 2.73 eV, direct, at Γ."]}, "run_times": {"this_calculation": ["VASP, LAK ground state and band-edge search (16 atoms, 36 k-points): 5.3 min on 16 vCPUs (AMD EPYC)."]}}